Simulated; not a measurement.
{"material": "amorphous SiO₂/largely crystalline HfO₂ with an oxide layer of 50% Lu and 50% Mo", "family": "dipole layers between amorphous silica and largely crystalline hafnia", "design": {"dopant": "Lu", "codopant": "Mo", "share": 50}, "added_cations_1e14_per_cm2": {"Lu": 3.63, "Mo": 3.63}, "method": "Learned potentials made this structure. NEP89 quenched the two films, and PET-MAD relaxed them, and then, with every mass set to 25 u, melted the middle of the stack at 5000 K, held it at 3200 K for 4.5 ps, cooled it to 1400 K in 9 ps and then to 100 K, and relaxed it. r²SCAN at 500 eV (PAW, Γ point, dipole correction) then relaxed it for up to 12 steps, towards 0.12 eV/Å. Atoms tagged 0 stayed where the potentials put them, and those tagged 2 moved as one body. The undoped stacks' and crystalline oxides' values were calculated beforehand in the DFT code, with the same PAW files. A threshold shift is the vacuum step of a blank, which is the same stack with a layer of HfO₂, less this stack's.", "check_against_measurements": "This method missed its check: for six elements, differences between mean shifts were 0.32 V off, where 0.25 was allowed and predicting no change gives 0.44. That supports a large change's direction, and not its size. The other quantities are unchecked. No measured shift was compared for Lu. No measured shift was compared for Mo.", "limits": "There is no silicon channel, gate metal or fixed charge, and the layer was put at the interface by hand. The potentials have no explicit long-range electrostatics. PET-MAD's energies favour large dipoles more than r²SCAN's do, so it probably exaggerates differences between layers. The slab's free faces can set its gap. The melt's height is fixed by an assumed volume for each oxide, which the added thickness mostly repeats.", "note": "This is one small glass. Its step scatters from glass to glass by 0.6 to 1.2 V, depending on the layer, so only the mean of many is a prediction. A state's shares are as the DFT code divides it among the atoms, and another division would give other shares.", "zero_of_the_shifts": "The blank only adds HfO₂ to HfO₂, which should shift nothing, yet its vacuum step lies 0.26 ± 0.05 V from that of the stack with no layer, for an unknown cause. So the zero of these shifts is unsure by about that much, and those from the blank were mostly more negative than the measured ones. This layer's mean shift is negative from the blank and positive from the stack with no layer, so the calculation doesn't show which way it moves a threshold.", "threshold_shift_of_all_cells_V": {"mean": -0.122, "standard_error": 0.081, "cells": 127, "mean_from_the_stack_with_no_layer": 0.147}, "r2SCAN": {"vacuum_step_hafnia_less_silica_eV": -1.812, "slab_gap_eV": 2.61, "highest_filled_state_shares": {"Si": 0.03, "O": 0.89, "Hf": 0.0, "Mo": 0.01, "Lu": 0.07}, "lowest_empty_state_shares": {"Si": 0.01, "O": 0.38, "Hf": 0.02, "Mo": 0.59, "Lu": 0.01}, "threshold_shift_V": 1.191, "largest_force_left_eV_per_angstrom": 0.072, "dopants": {"Lu": {"effective_coordination_number": 5.31, "oxygen_bond_angstrom": 2.189, "share_of_its_oxygens_on_Si": 0.53, "share_of_its_oxygens_on_Hf": 0.32}, "Mo": {"effective_coordination_number": 3.97, "oxygen_bond_angstrom": 1.797, "share_of_its_oxygens_on_Si": 0.35, "share_of_its_oxygens_on_Hf": 0.18}}, "Si_O_Si_bridges": 40, "oxygens_on_one_Si": 16, "O_O_bonds": 0}, "structure_from_the_learned_potentials": {"cell_angstrom": [10.5, 10.5, 30.0], "elements": "Si O O Si Si O O O O Si O O O Si O Si O Si O O O O Si O Si Si Si Si O O Si O O O Si Si Si Si O O O O Si O O O Si O O O O O O O O Si O O O O O O O O O Si O Si O Si O Si O O O Hf O O Hf O Hf Hf Hf O O Hf Hf O Hf O O O Hf O Hf O O O O O Hf Hf O O Hf O Hf O O O O O O Hf Hf O O Hf O O O O O Hf O Hf O O O Hf O Hf O O O Hf Hf O O Hf O O O O Mo Lu O Mo O Lu Lu O O O O O Lu O O O O O O O O Mo Mo O O O", "tags": "01111010111010101101110001110011001101001000010100111111110111100010000121221121212121122221121111212221221111211112212212112222221221121211212111111111111111111111111111", "positions_angstrom": [[6.169, 8.598, 8.479], [0.88, 10.163, 11.246], [9.621, 3.064, 9.851], [9.832, 9.922, 10.855], [7.357, 5.881, 11.635], [3.147, 6.063, 6.72], [1.712, 7.122, 11.694], [7.966, 6.501, 5.976], [5.428, 8.194, 9.83], [6.367, 8.028, 13.649], [10.314, 3.043, 12.422], [3.481, 0.656, 8.14], [5.894, 5.188, 11.413], [1.668, 5.991, 7.41], [5.923, 9.107, 12.4], [1.436, 3.488, 6.111], [10.328, 3.433, 15.115], [10.394, 2.336, 13.876], [7.749, 8.847, 8.67], [9.187, 4.225, 17.459], [5.024, 1.301, 10.156], [8.534, 4.762, 11.663], [9.06, 3.06, 6.456], [9.16, 4.525, 7.101], [2.323, 1.757, 8.327], [9.894, 4.001, 11.157], [4.335, 5.48, 11.808], [1.796, 6.08, 10.482], [2.502, 4.258, 5.098], [5.231, 5.897, 5.32], [8.655, 7.729, 9.426], [5.478, 4.086, 14.28], [0.892, 1.212, 8.849], [1.892, 6.64, 8.89], [4.85, 8.582, 11.254], [5.14, 2.745, 13.402], [6.396, 6.218, 6.464], [2.351, 10.281, 11.824], [6.425, 4.864, 7.401], [9.197, 1.808, 7.49], [8.169, 6.643, 15.615], [5.918, 7.503, 7.319], [6.14, 3.351, 6.824], [2.119, 2.193, 6.775], [5.834, 2.175, 7.894], [2.965, 2.762, 9.486], [3.899, 4.96, 5.747], [3.525, 9.455, 11.035], [10.445, 3.09, 5.516], [4.702, 3.563, 6.075], [2.506, 9.759, 13.362], [2.793, 1.317, 11.659], [0.55, 5.02, 10.677], [9.18, 1.407, 14.406], [4.383, 7.184, 11.914], [3.805, 2.201, 10.785], [4.371, 3.222, 11.966], [9.23, 0.485, 9.775], [7.493, 2.953, 5.941], [3.227, 5.249, 10.656], [7.719, 6.876, 10.426], [9.859, 8.443, 10.182], [7.41, 8.923, 14.546], [9.209, 6.753, 8.308], [0.376, 6.528, 6.489], [5.028, 0.92, 8.558], [8.835, 10.028, 12.07], [9.854, 1.72, 8.972], [5.696, 10.062, 8.058], [9.309, 6.097, 6.859], [1.32, 4.409, 7.471], [0.949, 6.905, 17.659], [7.389, 10.115, 23.085], [7.591, 8.696, 19.227], [2.135, 2.38, 24.85], [5.64, 3.751, 23.375], [3.565, 4.084, 16.094], [1.266, 1.464, 13.935], [3.891, 6.334, 24.478], [5.713, 6.167, 21.119], [2.139, 3.75, 23.377], [5.63, 9.919, 19.415], [9.138, 9.001, 23.377], [3.999, 3.411, 19.268], [5.642, 5.189, 24.901], [7.384, 2.031, 20.697], [0.208, 7.638, 20.727], [7.388, 7.589, 22.893], [0.391, 6.336, 24.478], [0.386, 7.588, 22.893], [9.139, 7.631, 24.851], [5.686, 8.717, 21.15], [2.249, 9.769, 19.417], [5.641, 10.439, 24.9], [2.36, 4.709, 19.426], [1.889, 1.017, 20.491], [1.911, 8.224, 17.871], [9.306, 1.101, 20.336], [2.136, 7.629, 24.853], [0.205, 9.383, 19.404], [2.138, 9.0, 23.379], [7.391, 6.336, 24.477], [3.884, 7.588, 22.894], [7.18, 0.736, 19.016], [0.389, 1.087, 24.475], [0.389, 10.114, 23.087], [0.381, 2.33, 20.824], [5.633, 3.445, 21.256], [3.903, 0.532, 19.153], [1.995, 6.278, 20.669], [0.385, 2.338, 22.891], [7.449, 2.724, 16.043], [0.246, 7.157, 16.215], [9.078, 4.775, 19.5], [7.446, 7.402, 20.823], [9.139, 10.439, 24.901], [3.882, 2.338, 22.892], [5.678, 4.72, 19.695], [0.391, 4.865, 23.088], [2.14, 10.438, 24.901], [8.846, 9.047, 16.904], [5.636, 2.381, 24.846], [9.092, 3.499, 21.232], [3.907, 7.242, 20.797], [2.142, 5.188, 24.902], [3.89, 1.087, 24.476], [9.136, 2.381, 24.847], [3.889, 4.864, 23.087], [5.637, 7.63, 24.849], [9.139, 3.752, 23.375], [7.376, 3.534, 19.348], [7.39, 1.087, 24.474], [3.888, 10.114, 23.087], [9.081, 8.708, 21.329], [4.086, 5.914, 19.229], [5.638, 9.002, 23.376], [3.87, 1.997, 20.701], [7.385, 2.34, 22.89], [5.634, 0.946, 20.961], [8.963, 10.268, 18.734], [9.14, 5.189, 24.901], [2.13, 8.758, 21.169], [7.39, 4.866, 23.085], [3.923, 8.548, 19.292], [2.705, 0.782, 14.969], [3.902, 8.018, 16.851], [2.16, 1.487, 16.403], [9.29, 7.991, 15.426], [10.068, 8.363, 13.958], [7.084, 7.46, 17.402], [7.665, 0.302, 13.464], [5.038, 7.635, 14.467], [0.43, 3.798, 19.43], [4.075, 1.807, 14.314], [7.186, 6.778, 12.985], [3.289, 9.762, 15.73], [2.787, 7.547, 13.448], [2.233, 3.456, 21.241], [2.951, 6.592, 15.418], [5.671, 8.98, 17.513], [9.513, 1.327, 17.432], [5.329, 6.131, 16.627], [7.292, 6.057, 19.07], [3.646, 5.409, 13.315], [6.358, 1.832, 13.042], [9.088, 2.787, 16.413], [4.34, 5.314, 15.272], [9.155, 6.201, 20.964], [10.302, 6.714, 18.834], [1.807, 5.56, 17.721]]}, "structure_after_r2SCAN": {"cell_angstrom": [10.5, 10.5, 30.0], "elements": "Si O O Si Si O O O O Si O O O Si O Si O Si O O O O Si O Si Si Si Si O O Si O O O Si Si Si Si O O O O Si O O O Si O O O O O O O O Si O O O O O O O O O Si O Si O Si O Si O O O Hf O O Hf O Hf Hf Hf O O Hf Hf O Hf O O O Hf O Hf O O O O O Hf Hf O O Hf O Hf O O O O O O Hf Hf O O Hf O O O O O Hf O Hf O O O Hf O Hf O O O Hf Hf O O Hf O O O O Mo Lu O Mo O Lu Lu O O O O O Lu O O O O O O O O Mo Mo O O O", "tags": "01111010111010101101110001110011001101001000010100111111110111100010000121221121212121122221121111212221221111211112212212112222221221121211212111111111111111111111111111", "positions_angstrom": [[6.169, 8.598, 8.479], [0.815, 10.155, 11.27], [9.574, 3.069, 9.816], [9.78, 9.906, 10.851], [7.286, 5.826, 11.57], [3.147, 6.063, 6.72], [1.664, 7.099, 11.654], [7.966, 6.501, 5.976], [5.422, 8.175, 9.817], [6.244, 7.969, 13.591], [10.305, 3.015, 12.359], [3.481, 0.656, 8.14], [5.833, 5.129, 11.301], [1.668, 5.991, 7.41], [5.827, 9.084, 12.377], [1.436, 3.488, 6.111], [10.284, 3.316, 15.056], [10.395, 2.285, 13.792], [7.749, 8.847, 8.67], [8.981, 3.946, 17.244], [5.015, 1.271, 10.158], [8.483, 4.73, 11.653], [9.06, 3.06, 6.456], [9.16, 4.525, 7.101], [2.323, 1.757, 8.327], [9.844, 3.992, 11.12], [4.295, 5.447, 11.74], [1.75, 6.053, 10.451], [2.502, 4.258, 5.098], [5.231, 5.897, 5.32], [8.632, 7.712, 9.422], [5.438, 3.982, 14.224], [0.892, 1.212, 8.849], [1.892, 6.64, 8.89], [4.779, 8.553, 11.208], [5.114, 2.65, 13.344], [6.396, 6.218, 6.464], [2.309, 10.226, 11.78], [6.425, 4.864, 7.401], [9.197, 1.808, 7.49], [8.081, 6.417, 15.423], [5.918, 7.503, 7.319], [6.14, 3.351, 6.824], [2.119, 2.193, 6.775], [5.834, 2.175, 7.894], [2.965, 2.759, 9.479], [3.899, 4.96, 5.747], [3.448, 9.402, 10.944], [10.445, 3.09, 5.516], [4.702, 3.563, 6.075], [2.502, 9.688, 13.305], [2.763, 1.256, 11.613], [0.49, 5.021, 10.646], [9.192, 1.312, 14.309], [4.333, 7.144, 11.862], [3.779, 2.154, 10.766], [4.324, 3.161, 11.952], [9.224, 0.482, 9.769], [7.493, 2.953, 5.941], [3.165, 5.204, 10.622], [7.684, 6.835, 10.389], [9.82, 8.42, 10.206], [7.346, 8.789, 14.484], [9.209, 6.753, 8.308], [0.376, 6.528, 6.489], [5.028, 0.92, 8.558], [8.762, 10.006, 12.052], [9.854, 1.72, 8.972], [5.696, 10.062, 8.058], [9.309, 6.097, 6.859], [1.32, 4.409, 7.471], [0.824, 6.606, 17.42], [7.253, 9.776, 22.856], [7.483, 8.407, 19.033], [1.999, 2.041, 24.622], [5.503, 3.412, 23.146], [3.488, 3.896, 16.0], [1.245, 1.374, 13.848], [3.755, 5.996, 24.249], [5.566, 5.861, 20.891], [2.003, 3.411, 23.149], [5.518, 9.642, 19.219], [9.002, 8.663, 23.149], [3.854, 3.1, 19.034], [5.506, 4.851, 24.672], [7.257, 1.738, 20.473], [0.07, 7.322, 20.48], [7.251, 7.251, 22.665], [0.255, 5.998, 24.249], [0.25, 7.25, 22.664], [9.003, 7.292, 24.622], [5.553, 8.407, 20.936], [2.124, 9.463, 19.207], [5.505, 10.101, 24.672], [2.204, 4.4, 19.19], [1.749, 0.719, 20.254], [1.795, 7.898, 17.705], [9.174, 0.792, 20.152], [2.0, 7.291, 24.624], [0.089, 9.102, 19.213], [2.002, 8.662, 23.15], [7.255, 5.997, 24.248], [3.748, 7.25, 22.666], [7.076, 0.444, 18.817], [0.253, 0.748, 24.247], [0.253, 9.775, 22.858], [0.241, 2.024, 20.597], [5.484, 3.145, 21.025], [3.775, 0.229, 18.952], [1.83, 5.974, 20.428], [0.249, 1.999, 22.662], [7.332, 2.285, 15.853], [0.189, 6.934, 15.956], [8.934, 4.469, 19.258], [7.311, 7.087, 20.597], [9.003, 10.101, 24.672], [3.746, 1.999, 22.663], [5.531, 4.426, 19.465], [0.255, 4.527, 22.859], [2.004, 10.1, 24.673], [8.812, 8.806, 16.724], [5.5, 2.042, 24.618], [8.95, 3.189, 21.01], [3.761, 6.941, 20.557], [2.006, 4.849, 24.674], [3.753, 0.748, 24.247], [9.0, 2.042, 24.618], [3.753, 4.526, 22.859], [5.501, 7.292, 24.62], [9.003, 3.413, 23.146], [7.23, 3.237, 19.131], [7.254, 0.749, 24.245], [3.752, 9.775, 22.859], [8.95, 8.39, 21.106], [3.915, 5.6, 19.029], [5.502, 8.663, 23.148], [3.73, 1.7, 20.466], [7.248, 2.002, 22.662], [5.502, 0.657, 20.743], [8.853, 9.974, 18.539], [9.004, 4.851, 24.672], [2.034, 8.445, 20.941], [7.254, 4.528, 22.856], [3.834, 8.25, 19.042], [2.656, 0.725, 14.915], [3.832, 7.891, 16.666], [2.13, 1.513, 16.307], [9.204, 7.759, 15.216], [9.923, 8.121, 13.72], [7.011, 7.217, 17.202], [7.573, 0.222, 13.462], [4.913, 7.645, 14.435], [0.274, 3.487, 19.203], [4.092, 1.668, 14.259], [7.025, 6.707, 12.916], [3.081, 9.678, 15.736], [2.707, 7.467, 13.415], [2.092, 3.15, 21.013], [2.86, 6.417, 15.344], [5.631, 8.79, 17.303], [9.455, 1.071, 17.273], [5.272, 5.962, 16.508], [7.15, 5.77, 18.858], [3.622, 5.344, 13.246], [6.353, 1.788, 12.943], [8.973, 2.481, 16.223], [4.25, 5.143, 15.195], [9.028, 5.893, 20.722], [10.142, 6.446, 18.572], [1.611, 5.221, 17.498]]}, "run_times": ["melt and quench of 2 cells with the learned potential PET-MAD, 64 runs (170 atoms): 2,502 to 6,261 s each on 4 vCPUs (AMD EPYC, Intel Xeon).", "r²SCAN relaxation, 128 runs (170 atoms): 121 to 1,230 s each on 16 vCPUs (AMD EPYC, Intel Xeon).", "HSE06 single point, 4 runs (170 atoms): 420 to 879 s each on 16 vCPUs (AMD EPYC)."]}